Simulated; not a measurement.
{"formula": "Cu5AgP", "space_group": "P4/mmm", "property": "relaxed structure and formation energy", "method": {"name": "r²SCAN", "program": "dft", "known_error": "On alloys and other crystals with few anions or none in our tests, it missed measured formation enthalpies by 0.05 eV per atom and volumes by 1.5% on average. Its competing phases and elements may have used any of our builds. Put on one zero, their energies agreed within 0.13 meV per atom in nine of ten, but about one magnetic run in fifty ended in another state."}, "notes": ["A learned potential took the relaxation's first steps, and DFT finished it. No distortion of lower symmetry was looked for, except any that an order of spins or orbitals brings, so the crystal may be unstable against one.", "The hull is built from a list of measured and predicted phases of these elements, in the same method. Most of those were relaxed by a learned potential and then loosely by DFT, which in a few left the potential's cell as it was.", "In our tests the cohesive energies of 22 transition metals missed by 0.4 eV per atom on average, and a compound carries its elements' errors in proportion.", "The states at the Fermi level are averaged over about 0.1 eV.", "A label such as Cu1 counts that element's sites, in the structure's order.", "The formation energy is relative to fcc Cu, fcc Ag and black P (measured enthalpies usually start from red P or else from white P, which lies higher).", "Our list of phases has no other structure of this formula, so none was compared."], "values": {"formation_energy_eV_per_atom": 0.029, "energy_above_hull_meV_per_atom": 82, "cohesive_energy_eV_per_atom": 3.65, "band_gap_eV": 0.0, "states_at_fermi_level_per_eV_per_atom": 0.33, "unenhanced_sommerfeld_coefficient_mJ_per_K2_per_mol_of_atoms": 0.77, "density_g_per_cm3": 8.21, "volume_Å3_per_atom": 13.19, "magnetic_order": "none", "dimensions_of_bonding": 3, "is_polar": false, "nearest_neighbours_Å": {"Cu–P": 2.32, "Cu–Cu": 2.58, "Cu–Ag": 2.64}, "neighbours": {"Cu1": "8 Cu at 2.64 Å and 4 Ag at 2.73 Å", "Cu2": "2 P at 2.32 Å (112° apart), 7 Cu (1 at 2.58, 2 at 2.64 and 4 at 2.73 Å) and 2 Ag at 2.64 Å", "Ag": "12 Cu (8 at 2.64 and 4 at 2.73 Å) [cuboctahedron]", "P": "8 Cu at 2.32 Å [PCu₈ cube]"}, "shortest_distances_of_other_pairs_Å": {"Ag–Ag": 3.86}, "lowest_mixture_of_other_formulas": [{"formula": "Cu2P", "space_group": "Fm-3m", "share_of_atoms": 0.429, "formation_energy_eV_per_atom": -0.123, "structure_is_from": "Alexandria"}, {"formula": "Cu", "share_of_atoms": 0.429}, {"formula": "Ag", "share_of_atoms": 0.143}], "energy_above_that_mixture_meV_per_atom": 82}, "structure": {"cell": {"a": 3.86, "c": 6.195}, "sites": [["Cu", "1a", 0, 0, 0], ["Cu", "4i", 0, 0.5, 0.2915], ["Ag", "1c", 0.5, 0.5, 0], ["P", "1b", 0, 0, 0.5]], "relaxed_in": "r²SCAN", "before_relaxation": {"source": "a calculated one from the Alexandria database", "space_group": "P4/mmm", "cell": {"a": 3.886, "c": 6.325}, "sites": [["Cu", "1a", 0, 0, 0], ["Cu", "4i", 0, 0.5, 0.293], ["Ag", "1c", 0.5, 0.5, 0], ["P", "1b", 0, 0, 0.5]]}}, "notes_on_the_results": {"notes": ["No lower state came from starting with parallel spins."]}, "run_times": {"relaxation_and_ground_state": ["The learned potential PET-MAD, first guess at the structure, which DFT may not use (7 atoms): 13 s on 4 vCPUs (AMD EPYC).", "r²SCAN single point, 5 runs (7 atoms): from 6 s (384 k-points, light settings) to 12 s (968 k-points) on 4 vCPUs, summing to 45 s.", "r²SCAN relaxation (7 atoms, 392 k-points, 7 steps): 12 s on 4 vCPUs (AMD EPYC).", "r²SCAN relaxation (7 atoms, 968 k-points, 4 steps): 9 s on 16 vCPUs (Intel Xeon).", "r²SCAN single point with band energies (7 atoms, 490 k-points, bands at 233 k-points): 12 s on 4 vCPUs (AMD EPYC).", "Together these used 7.9 vCPU-minutes."]}}